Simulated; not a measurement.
{"formula": "Ca3Ce2NpN6", "space_group": "C2/m", "property": "magnetic ordering temperature, exchange couplings and magnons", "method": {"name": "r²SCAN fit to collinear orders' energies, with a classical Monte Carlo", "program": "The DFT code and UppASD 6.0.2", "known_error": "Our tests had too few crystals with such spins to give its error."}, "notes": ["These values belong to the calculated collinear order, which may well not be the real one, and another order would have others.", "The couplings are from the energies of collinear orders, with the relaxed crystal held. 10 runs were made, in cells of up to 24 atoms. The k-meshes have 48 to 60 points.", "The Curie–Weiss temperature is much rougher than an ordering temperature, and can have the wrong sign where couplings compete.", "With the same couplings, quantum spins S would have mean-field and Curie–Weiss temperatures (S + 1)/S times as large as these classical ones.", "The remaining notes are on the crystal's structure and ground state.", "A partly filled 5f shell has several states in r²SCAN, and a calculation can end in one that is up to 0.1 eV per atom above the lowest, with another gap and another ranking of the magnetic orders.", "The ground state's moments on neptunium are the spins alone, without the orbital moments that spin–orbit coupling brings. The real moments on neptunium, and their order, may be quite different, or they may vanish.", "r²SCAN puts the filled 5f levels of neptunium too high and the empty ones too low, so the real gap may be much wider than r²SCAN's.", "r²SCAN can choose the wrong magnetic order, or give one to a crystal that really has none."], "caution": "The crystal's structure or ground state is in some doubt; see the notes after the results.", "structure": {"cell": {"a": 6.155, "b": 10.661, "c": 6.053, "beta": 109.81}, "sites": [["Ca", "2a", 0, 0, 0], ["Ca", "4g", 0, 0.3334, 0], ["Ce", "4h", 0, 0.1667, 0.5], ["Np", "2d", 0, 0.5, 0.5], ["N", "4i", 0.2455, 0, 0.7202], ["N", "8j", 0.2378, 0.336, 0.7212]], "relaxed_in": "r²SCAN", "starting_structure": "a calculated one from the Alexandria database"}, "values": {"curie_temperature_K": null}, "ground_state": {"method": "r²SCAN", "program": "dft", "energy_above_hull_meV_per_atom": 0, "magnetic_order": "ferromagnetic", "kind_of_order_is_decided_in_this_method": false}, "notes_on_the_results": {"notes": ["Because of the f moments of Np, none of the figures below is given as a value.", "They are fitted to E = −Σ J e·e over pairs of unit vectors, so a positive J favours parallel spins. There are 5 couplings, out to 7.9 Å, which take in those of longer bonds. They have as many terms as there are energies, so nothing tests the fit. The spins are Np 3.0 μB, by the orders' net moments. Spin–orbit coupling is left out, and the functional describes the f moments of Np badly, so what follows may be far from the truth.", "The chief couplings in meV, each with the first atom's number of such neighbours: Np–Np +2.29 (2 at 6.05 Å), −1.62 (4 at 6.15 Å), −1.61 (2 at 6.15 Å), +2.26 (2 at 7.02 Å), +2.32 (4 at 7.87 Å).", "All of one atom's couplings add up to: Np +8.69 meV.", "Cooled in UppASD, the model ends in a spiral with a period of about 14 Å, 2.0 meV per spin below this order. That gain is 31.9% of the cooled state's energy. In that state the Np–Np pairs at 6.05 Å that are parallel in this order have a mean cosine of +0.22, and the Np–Np pairs at 6.15 Å that are parallel in this order have a mean cosine of −0.15.", "In a classical Monte Carlo (UppASD) the cooled state orders at 33 K, against 48 K in mean field. That state isn't the collinear order that was calculated. The Curie–Weiss temperature is +34 K for these classical spins.", "The remaining notes are on the crystal's structure and ground state.", "The magnetic order is undecided, since the lowest states are too close to rank with confidence."]}, "run_times": {"this_property": ["r²SCAN single point, 10 runs (24 atoms, spin-polarised): from 2.8 min (48 k-points) to 13 min (60 k-points) on 16 vCPUs, summing to 79 min.", "UppASD, classical Heisenberg Monte Carlo temperature scan with the model's ground state (1 spin and 7 couplings per cell, supercells of some thousands of spins): 24 s on 16 vCPUs (AMD EPYC).", "Together these used 21 vCPU-hours."]}}